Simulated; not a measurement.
{"layers_of": "F", "formula": "F", "series": "Only the coverage changes.", "face": "HfN(100)", "about": "Part of a network of reactions for the thermal atomic layer deposition of HfN on itself. The slab was cut from the crystal at rev-vdW-DF2's lattice (a = 4.529 Å), and is 6.9 Å thick, with its lowest 50% of atoms held and Hf and N outermost. In rev-vdW-DF2 it had the lowest surface energy of 6 endings with the film's own formula, of 6 low-index faces that aren't polar, each in its smallest cell. In rev-vdW-DF2's tests of this slab with Cl, CO and an adatom, a finer k-mesh than the energies' moved an energy of adsorption by up to 0.02 eV (1.1%), a wider cell (where the site was the same) by 0.01 eV (0.6%), and more held layers by 0.07 eV (3.0%), where the percentages are of those energies' mean size. Its low work function can bring the program's warning of density in the vacuum, but 7.5 Å more vacuum moved the energies of NH₃, NH₂ and Br by at most 0.001 eV (0.1% of their binding). Vibrations are taken on a rigid slab, so by the reduced mass the stretch of a bond to one of its N, other than H's, can be a quarter or more too low.", "method": "Plane-wave PAW DFT in our DFT code. rev-vdW-DF2 made the structures and vibrations, from starts that learned potentials proposed, and r²SCAN+rVV10, optB88-vdW and RPBE are single points on those structures. optB88-vdW is close kin to rev-vdW-DF2, so their agreement shows little. RPBE has no dispersion, so it binds large fragments too weakly, to the slab and to each other. A star marks what is adsorbed. Energies are electronic, with no zero-point energy unless they say so. PET-MAD ran with D3 dispersion. The slab is Hf40N40, with its lowest 40 atoms held, in a cell of 1.03 nm² by 22.5 Å, with a dipole correction. Its k-mesh is 2×2 shifted for structures and 3×3 for energies, which are extrapolated from a Gaussian smearing of 0.2 eV. Each energy had a search for lower electronic states. rev-vdW-DF2's also tested for a magnet, and the other methods have spin only where it found one. Each layer is the lowest that was found with every copy whole and touching the slab, and with no atom of the slab over about 1.8 Å from its site. It has to repeat with the cell, so an order that doesn't fit is missed. Copies may not come within bonding distance, of about 1.25 single bonds, except by metal, Si or B atoms, or as bare P. Nothing here tests a layer against breaking up, or against a compound of the film.", "known_errors": ["Against 9 binding energies of H, O and small molecules on Ru, Rh and Ir, derived from measurements, the mean absolute error was 0.33 eV (29% of the mean size) in rev-vdW-DF2, 0.49 (43%) in r²SCAN+rVV10, 0.33 (29%) in optB88-vdW and 0.29 (25%) in RPBE. In rev-vdW-DF2, all of them were too strong. RPBE's error is mostly that of NH₃ and two alkanes, which it binds too weakly or not at all. In rev-vdW-DF2, 7 differences between them of over 0.2 eV (0.61 on average) were 25% off, and 100% had the right sign. So rev-vdW-DF2 missed our pass mark (0.2 eV and 25%, with differences under 50% off and 85% right in sign). Trends between faces are barely tested. No measured case had a halogen, a precursor or a large ligand, or was on Mo or a compound.", "Against the 7 densest layers seen in vacuum on Ru and Rh, the mean absolute error was 0.10 of a layer (17% of the mean size) in rev-vdW-DF2, 0.14 (23%) in r²SCAN+rVV10, 0.10 (17%) in optB88-vdW and 0.08 (14%) in RPBE. Ours end where one more molecule binds by under 30 kT, partly at assumed temperatures, and Cl's and Br's were 56% and 31% too dense in rev-vdW-DF2, though slow sticking may limit the measured ones. Against 2 measured falls of binding with coverage on Ru, the mean absolute error was 0.18 eV (41% of the mean size) in rev-vdW-DF2, 0.15 (34%) in r²SCAN+rVV10, 0.18 (40%) in optB88-vdW and 0.07 (16%) in RPBE. So rev-vdW-DF2 met our pass mark (20% in the layers, and 0.2 eV and 50% in the falls). No measured case was of a large ligand, or on Mo or a compound.", "For 42 random fragments and faces, a search twice as long from another seed differed by 0.010 eV a copy on average over 216 counts (4% of their mean change with coverage), and 0.24 at worst, where no atom of the slab had moved by over 0.8 Å. Where one had, it was 0.037 eV a copy on average over 69 counts (11% of their mean change with coverage), and 0.23 at worst.", "In 54 random cases with no spin in the narrower cells, VASP's r²SCAN+rVV10 gave the changes in a copy's mean energy with coverage within 0.011 eV of this program's on average (2.4% of their mean size), and 0.05 eV at worst."], "search": "At each count the learned potential PET-MAD began 64 to 80 relaxations, of ordered and random arrangements and of changes to the lowest. Another learned potential also ranked the lowest, with short anneals. DFT relaxed up to 4 of each count, and a lower one may exist.", "reaction": "½ F2(g) → F*", "how_to_read": "A further copy's energy is the mean for those added since the row before. Structures have z from the clean slab's highest atom. Only the last listed copy vibrates, with everything else still, and it needn't be a typical one.", "clean_face_in_rev-vdW-DF2": {"sides_Å": [[10.13, 0.0], [0.0, 10.13]], "repeats_of_its_smallest_cell": 10, "work_function_eV": 2.87, "highest_atoms_Å": "Hf 6.09 7.09 -2.32; Hf 7.10 4.05 -2.32; Hf 8.11 1.01 -2.32; Hf 3.05 6.08 -2.32; Hf 4.06 3.04 -2.32; Hf 5.07 0.00 -2.32; Hf 0.01 5.06 -2.32; Hf 1.02 2.03 -2.32; Hf 2.03 9.12 -2.32; Hf 9.12 8.10 -2.32; N 7.10 9.12 -2.30; N 8.11 6.08 -2.30; N 9.13 3.04 -2.30; N 4.06 8.10 -2.30; N 5.07 5.06 -2.30; N 6.09 2.03 -2.30; N 1.02 7.09 -2.30; N 2.03 4.05 -2.30; N 3.05 1.01 -2.30; N 0.01 0.00 -2.30; Hf 7.10 9.11 -0.14; Hf 8.11 6.08 -0.14; Hf 9.12 3.04 -0.14; Hf 4.06 8.10 -0.14; Hf 5.07 5.06 -0.14; Hf 6.09 2.02 -0.14; Hf 1.02 7.09 -0.14; Hf 2.03 4.05 -0.14; Hf 3.05 1.01 -0.14; Hf 0.01 0.00 -0.14; N 6.09 7.09 0.00; N 7.10 4.05 0.00; N 8.11 1.01 0.00; N 3.05 6.08 0.00; N 4.06 3.04 0.00; N 5.07 0.00 0.00; N 0.01 5.06 0.00; N 1.02 2.02 0.00; N 2.04 9.11 0.00; N 9.13 8.10 0.00"}, "layers": [{"copies": 1, "per_nm²": 1.0, "each_further_copy_eV": {"rev-vdW-DF2": -5.14, "r²SCAN+rVV10": -5.54, "optB88-vdW": -5.27, "RPBE": -5.0, "range": "0.54 eV, 10% of their mean size (0.40 eV without RPBE)", "signs": "agree"}, "in_rev-vdW-DF2": {"copies_by_their_bonds": {"F to 1 Hf": 1}, "bonds_to_the_slab_Å": {"F–Hf": "1.96"}, "mean_bader_charge_e": -0.74, "work_function_eV": 3.3, "largest_move_of_a_slab_atom_Å": 0.27, "the_last_copy's_wavenumbers_cm-1": "123 123 518", "structure_Å": "F 2.03 4.05 2.09"}}, {"copies": 4, "per_nm²": 3.9, "each_further_copy_eV": {"rev-vdW-DF2": -5.08, "r²SCAN+rVV10": -5.47, "optB88-vdW": -5.21, "RPBE": -4.91, "range": "0.56 eV, 11% of their mean size (0.39 eV without RPBE)", "signs": "agree"}, "mean_of_all_copies_eV": {"rev-vdW-DF2": -5.1, "r²SCAN+rVV10": -5.49, "optB88-vdW": -5.23, "RPBE": -4.93}, "in_rev-vdW-DF2": {"copies_by_their_bonds": {"F to 1 Hf": 4}, "bonds_to_the_slab_Å": {"F–Hf": "1.93"}, "to_the_nearest_other_copy_Å": "4.52", "mean_bader_charge_e": -0.71, "work_function_eV": 4.88, "largest_move_of_a_slab_atom_Å": 0.29, "the_last_copy's_wavenumbers_cm-1": "119 120 556", "structure_Å": "F 10.13 10.12 2.08; F 6.09 2.03 2.08; F 2.03 4.06 2.08; F 4.07 8.10 2.08"}}, {"copies": 6, "per_nm²": 5.8, "each_further_copy_eV": {"rev-vdW-DF2": -4.82, "r²SCAN+rVV10": -5.21, "optB88-vdW": -4.95, "RPBE": -4.6, "range": "0.61 eV, 12% of their mean size (0.39 eV without RPBE)", "signs": "agree"}, "mean_of_all_copies_eV": {"rev-vdW-DF2": -5.0, "r²SCAN+rVV10": -5.39, "optB88-vdW": -5.14, "RPBE": -4.82}, "in_rev-vdW-DF2": {"copies_by_their_bonds": {"F to 1 Hf": 6}, "bonds_to_the_slab_Å": {"F–Hf": "1.90 to 1.92"}, "to_the_nearest_other_copy_Å": "3.30 to 4.46", "mean_bader_charge_e": -0.68, "work_function_eV": 5.79, "largest_move_of_a_slab_atom_Å": 0.29, "the_last_copy's_wavenumbers_cm-1": "114 122 583", "structure_Å": "F 4.15 8.13 2.06; F 2.07 3.96 2.06; F 6.09 2.03 2.06; F 8.02 6.05 2.06; F 1.02 7.09 2.04; F 10.11 0.09 2.06"}}, {"copies": 8, "per_nm²": 7.8, "each_further_copy_eV": {"rev-vdW-DF2": -4.71, "r²SCAN+rVV10": -5.09, "optB88-vdW": -4.84, "RPBE": -4.46, "range": "0.63 eV, 13% of their mean size (0.38 eV without RPBE)", "signs": "agree"}, "mean_of_all_copies_eV": {"rev-vdW-DF2": -4.93, "r²SCAN+rVV10": -5.32, "optB88-vdW": -5.06, "RPBE": -4.73}, "in_rev-vdW-DF2": {"copies_by_their_bonds": {"F to 1 Hf": 8}, "bonds_to_the_slab_Å": {"F–Hf": "1.90"}, "to_the_nearest_other_copy_Å": "3.22", "mean_bader_charge_e": -0.65, "work_function_eV": 6.51, "largest_move_of_a_slab_atom_Å": 0.3, "the_last_copy's_wavenumbers_cm-1": "115 125 606", "structure_Å": "F 5.11 4.97 2.05; F 0.05 -0.09 2.05; F 3.14 1.05 2.05; F 8.20 6.11 2.05; F 2.00 4.14 2.05; F 7.06 9.21 2.05; F 3.97 8.06 2.05; F 9.03 3.00 2.05"}}, {"copies": 10, "per_nm²": 9.7, "each_further_copy_eV": {"rev-vdW-DF2": -4.62, "r²SCAN+rVV10": -4.97, "optB88-vdW": -4.76, "RPBE": -4.38, "range": "0.59 eV, 13% of their mean size (0.35 eV without RPBE)", "signs": "agree"}, "mean_of_all_copies_eV": {"rev-vdW-DF2": -4.87, "r²SCAN+rVV10": -5.25, "optB88-vdW": -5.0, "RPBE": -4.66}, "in_rev-vdW-DF2": {"copies_by_their_bonds": {"F to 1 Hf": 10}, "bonds_to_the_slab_Å": {"F–Hf": "1.88"}, "to_the_nearest_other_copy_Å": "3.20", "mean_bader_charge_e": -0.63, "work_function_eV": 7.27, "largest_move_of_a_slab_atom_Å": 0.31, "the_last_copy's_wavenumbers_cm-1": "122 123 627", "structure_Å": "F 5.07 5.06 2.05; F 1.02 7.09 2.05; F 6.09 2.03 2.05; F 8.11 6.08 2.05; F 0.01 0.00 2.05; F 2.04 4.05 2.05; F 9.13 3.04 2.05; F 3.05 1.01 2.05; F 7.10 9.12 2.05; F 4.06 8.10 2.05"}}, {"copies": 12, "per_nm²": 11.7, "each_further_copy_eV": {"rev-vdW-DF2": -3.8, "r²SCAN+rVV10": -4.33, "optB88-vdW": -3.97, "RPBE": -3.22, "range": "1.11 eV, 29% of their mean size (0.53 eV without RPBE)", "signs": "agree"}, "mean_of_all_copies_eV": {"rev-vdW-DF2": -4.69, "r²SCAN+rVV10": -5.1, "optB88-vdW": -4.83, "RPBE": -4.42}, "in_rev-vdW-DF2": {"copies_by_their_bonds": {"F to 2 Hf": 8, "F to 1 Hf": 4}, "bonds_to_the_slab_Å": {"F–Hf": "1.90 to 2.24"}, "to_the_nearest_other_copy_Å": "2.56 to 3.17", "mean_bader_charge_e": -0.68, "work_function_eV": 6.57, "largest_move_of_a_slab_atom_Å": 0.67, "the_last_copy_is_bonded": "F to 1 Hf", "the_last_copy's_wavenumbers_cm-1": "114 124 601", "structure_Å": "F 1.08 7.20 2.01; F 4.58 6.37 1.83; F 5.57 3.76 1.83; F 8.84 9.63 1.83; F 2.14 3.99 2.01; F 6.66 0.87 1.89; F 3.49 9.26 1.89; F 1.31 0.49 1.83; F 4.20 1.59 1.89; F 8.00 6.14 2.01; F 5.95 8.54 1.89; F 9.06 2.93 2.01"}}, {"copies": 14, "per_nm²": 13.6, "mean_of_all_copies_eV": {"rev-vdW-DF2": -4.56, "r²SCAN+rVV10": -4.97, "optB88-vdW": -4.7, "RPBE": -4.27}, "in_rev-vdW-DF2": {"copies_by_their_bonds": {"F to 2 Hf": 10, "F to 1 Hf": 4}, "bonds_to_the_slab_Å": {"F–Hf": "1.90 to 2.25"}, "to_the_nearest_other_copy_Å": "2.54 to 2.64", "mean_bader_charge_e": -0.68, "work_function_eV": 6.62, "largest_move_of_a_slab_atom_Å": 1.04, "the_last_copy_is_bonded": "F to 2 Hf", "the_last_copy's_wavenumbers_cm-1": "234 332 458", "structure_Å": "F 6.77 5.66 1.92; F 5.65 3.32 1.90; F 9.27 6.50 1.82; F 6.50 0.81 1.74; F 1.76 6.71 2.20; F 2.91 1.67 2.05; F 0.36 8.89 1.80; F 3.37 4.46 1.92; F 4.50 6.81 1.90; F 7.24 8.46 2.05; F 3.65 9.32 1.74; F 8.39 3.43 2.20; F 0.87 3.62 1.82; F 9.79 1.24 1.80"}}, {"copies": 16, "per_nm²": 15.6, "mean_of_all_copies_eV": {"rev-vdW-DF2": -4.46, "r²SCAN+rVV10": -4.89, "optB88-vdW": -4.6, "RPBE": -4.14}, "in_rev-vdW-DF2": {"copies_by_their_bonds": {"F to 2 Hf": 16}, "bonds_to_the_slab_Å": {"F–Hf": "1.99 to 2.28"}, "to_the_nearest_other_copy_Å": "2.45 to 2.46", "mean_bader_charge_e": -0.68, "work_function_eV": 6.49, "largest_move_of_a_slab_atom_Å": 1.01, "the_last_copy's_wavenumbers_cm-1": "290 387 438", "structure_Å": "F 4.93 1.48 1.85; F 3.20 4.60 1.85; F 4.77 6.48 2.00; F 8.42 4.66 2.00; F 2.50 2.17 1.85; F 7.57 7.24 1.85; F 2.44 7.40 2.00; F 3.36 9.73 2.00; F 5.68 8.81 2.00; F 9.83 1.42 2.00; F 0.62 3.74 2.00; F 8.26 9.66 1.85; F 9.99 6.54 1.85; F 0.56 8.97 1.85; F 5.62 3.90 1.85; F 7.50 2.33 2.00"}}, {"copies": 20, "per_nm²": 19.5, "mean_of_all_copies_eV": {"rev-vdW-DF2": -4.14, "r²SCAN+rVV10": -4.59, "optB88-vdW": -4.29, "RPBE": -3.78}, "in_rev-vdW-DF2": {"copies_by_their_bonds": {"F to 2 Hf": 18, "F to 3 Hf": 2}, "bonds_to_the_slab_Å": {"F–Hf": "1.98 to 2.23"}, "to_the_nearest_other_copy_Å": "2.27 to 2.56", "mean_bader_charge_e": -0.7, "work_function_eV": 6.5, "largest_move_of_a_slab_atom_Å": 1.69, "the_last_copy_is_bonded": "F to 2 Hf", "the_last_copy's_wavenumbers_cm-1": "357 399 498", "structure_Å": "F 5.46 3.58 1.98; F 6.84 0.10 1.82; F 8.13 4.47 2.59; F 9.34 0.94 2.17; F 4.78 1.36 2.15; F 0.43 3.10 2.60; F 6.14 5.85 2.00; F 8.82 9.15 -0.21; F 2.82 2.70 2.23; F 7.81 7.88 1.80; F 1.53 0.69 2.05; F 9.43 6.46 2.49; F 3.51 4.98 1.60; F 5.34 8.14 1.68; F 3.48 9.62 2.03; F 0.27 8.72 1.76; F 1.38 5.37 2.53; F 4.04 6.53 -0.25; F 2.68 7.39 1.80; F 7.24 2.25 2.50"}}], "denser_layers": "With 21 copies PET-MAD's relaxations left no such layer: one of the slab's atoms left its site (32 starts). DFT didn't try that count. So the last row is where the search ended, and a real layer may saturate before or after it.", "whether_the_methods_agree_on_further_copies": {"margin_eV": 0.05, "on_each_member's_sign": {"agree": 6, "disagree": 0}, "on_each_pair's_order": {"agree": 15, "disagree": 0}}, "doubts": ["Some of these results are doubtful; see the notes after them."], "notes_on_the_results": {"doubts": ["With 14, 16, 20 in the cell, atoms of the slab move by up to 1.7 Å, which the listed structures don't show. So those energies include a lifting of atoms or a rebuilding of the face, which wasn't searched for itself. They can lie several eV a cell above the lowest, so no further copy's energy is listed between such a row and the next."]}, "run_times": ["a search for a fragment's layers with the learned potential PET-MAD (104 atoms): 3,252 s on 16 vCPUs (Intel Xeon).", "anneals by molecular dynamics, and relaxations with a learned potential, and not DFT, 9 runs (81 to 100 atoms): 82 to 140 s each on one shared H100.", "relaxations with a learned potential, and not DFT, 9 runs (81 to 100 atoms): 1 to 2 s each on one shared H100.", "rev-vdW-DF2 relaxation of a slab in our DFT code, 31 runs (80 to 100 atoms): 41 to 268 s each on 16 vCPUs (AMD EPYC, Intel Xeon).", "rev-vdW-DF2 single point on a slab in our DFT code, with a search for lower electronic states, 11 runs (80 to 100 atoms): 29 to 976 s each on 16 vCPUs (AMD EPYC, Intel Xeon).", "r²SCAN+rVV10 single point on a slab in our DFT code, with a search for lower electronic states, 10 runs (80 to 100 atoms): 134 to 717 s each on 16 vCPUs (AMD EPYC, Intel Xeon).", "optB88-vdW single point on a slab in our DFT code, with a search for lower electronic states, 10 runs (80 to 100 atoms): 57 to 334 s each on 16 vCPUs (AMD EPYC, Intel Xeon).", "RPBE single point on a slab in our DFT code, with a search for lower electronic states, 10 runs (80 to 100 atoms): 47 to 199 s each on 16 vCPUs (AMD EPYC, Intel Xeon).", "rev-vdW-DF2 force constants of an adsorbate by finite differences in our DFT code, 9 runs (81 to 100 atoms): 88 to 278 s each on 16 vCPUs (AMD EPYC, Intel Xeon)."]}